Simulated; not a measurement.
{"formula": "Ta2Te2Se", "space_group": "C2/m", "property": "one free layer's structure and bands, and the energy to peel it off the crystal", "method": {"name": "r²SCAN+rVV10", "program": "dft", "known_error": "In our tests its exfoliation energies lay within the wide scatter of measurements for three crystals and 35% under the one measurement for a fourth, and of gapless layers only graphene has been compared, whose work function it put 0.3 eV too low."}, "notes": ["The layer's values leave out spin–orbit coupling.", "The shortest contact between the crystal's layers is Te–Se.", "The layer was relaxed with about 14 Å of vacuum between its images, keeping its symmetry, and wasn't tested for distortions or unstable vibrations. Its cell is converged to about 0.3% by its stress, with any steps made between relaxations in fixed cells.", "The space group and the ground state are the bulk crystal's, as are the sizes of the errors in the later notes, though their warnings about the method hold for the layer too."], "values": {"exfoliation_energy_meV_per_Å2": 23.7, "exfoliation_energy_meV_per_atom": 83, "layer_band_gap_eV": 0.0, "layer_work_function_eV": 4.69, "layer_magnetic_order": "none", "layer_thickness_between_outermost_nuclei_Å": 5.17, "layer_strain_when_freed_percent": 0.0, "layer_spacing_in_the_crystal_Å": 7.13, "shortest_contact_between_layers_Å": 3.72}, "structure": {"free_layer": {"layer_group_in_its_standard_setting": "c2/m11", "cell": {"a": 3.473, "b": 10.213, "gamma": 99.79}, "columns": ["element", "x", "y", "height_Å"], "atoms": [["Ta", 0.3016, 0.6032, -0.662], ["Ta", 0.9276, 0.8553, -0.255], ["Ta", 0.0724, 0.1447, 0.255], ["Ta", 0.6984, 0.3968, 0.662], ["Te", 0.8495, 0.699, -2.585], ["Te", 0.5147, 0.0294, -1.729], ["Te", 0.4853, 0.9706, 1.729], ["Te", 0.1505, 0.301, 2.585], ["Se", 0.1758, 0.3516, -1.23], ["Se", 0.8242, 0.6484, 1.23]], "relaxed_in": "r²SCAN+rVV10"}, "bulk_crystal": {"cell": {"a": 14.265, "b": 3.473, "c": 12.513, "beta": 126.49}, "sites": [["Ta", "4i", 0.0897, 0, 0.1474], ["Ta", "4i", 0.26, 0, 0.6026], ["Te", "4i", 0.3342, 0, 0.3115], ["Te", "4i", 0.3896, 0, 0.0207], ["Se", "4i", 0.0829, 0, 0.3486]], "relaxed_in": "r²SCAN+rVV10", "starting_structure": "a calculated one from the Open Quantum Materials Database"}}, "ground_state": {"method": "r²SCAN+rVV10", "program": "dft", "energy_above_hull_meV_per_atom": 0, "magnetic_order": "none"}, "notes_on_the_results": {"notes": ["The layer's bands touch or nearly do, so in this method any gap is under 0.05 eV."]}, "run_times": {"this_property": ["r²SCAN+rVV10 single point, 10 runs (10 atoms): from 12 s (96 k-points, cell with vacuum) to 57 s (960 k-points) on 16 vCPUs (AMD EPYC), summing to 7.5 min.", "r²SCAN+rVV10 single point (10 atoms, 27 k-points, cell with vacuum): 17 s on 4 vCPUs (AMD EPYC).", "r²SCAN+rVV10 relaxation in a fixed cell, 4 runs (10 atoms, 96 k-points, cell with vacuum): from 23 s (4 steps) to 39 s (5 steps) on 16 vCPUs (AMD EPYC), summing to 1.9 min.", "r²SCAN+rVV10 single point with band energies, 4 runs (10 atoms, 27 k-points, cell with vacuum): from 10 s (bands at 30 k-points) to 19 s (bands at 74 k-points) on 16 vCPUs (AMD EPYC), summing to 57 s.", "r²SCAN+rVV10 single point with band energies (10 atoms, 27 k-points, bands at 9 k-points, cell with vacuum): 21 s on 4 vCPUs (AMD EPYC).", "Together these used 2.8 vCPU-hours."]}}